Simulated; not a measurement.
{"conductor": "Ir (fcc)", "boundary": "Σ3 (55-7)/(-1-13)[1-10] asymmetric tilt boundary", "disorientation_deg": 60.0, "series": ["The resistance of grain boundaries in Ir (fcc): the misorientation of the (111) twin, on other planes through [1-10]", "The resistance of the Σ3 (55-7)/(-1-13)[1-10] asymmetric tilt boundary in cubic conductors"], "method": "Landauer transmission at zero bias between two semi-infinite perfect crystals, from plane-wave PAW DFT in our DFT code, in r²SCAN, PBEsol, LAK (the meta-GGA of Lebeda, Aschebrock and Kümmel) and PBEsol+SOC (with spin–orbit coupling), all on one structure. The junction's potential comes from a slab of 144 atoms, with about 15 Å or more of each crystal, k-points that span 38 Å or more, a Gaussian smearing of 0.1 eV and no search for lower electronic states. The program then solved that slab again with Fermi–Dirac occupations at 300 K, on k-points that it chose for an error of 1% in the resistance (406 inequivalent ones in r²SCAN, where the table of runs counts the first run's). Each crystal's potential comes from a bulk run of its own. The plane waves fade out smoothly around 570 eV in r²SCAN, 330 eV in PBEsol, 570 eV in LAK and 330 eV in PBEsol+SOC. The conductance per area, G, is averaged over the electrons' energies at 300 K, with the atoms at rest, and is summed over 366 inequivalent k-points in r²SCAN, which the program refined. With G₁ and G₂ the perfect crystals' ballistic conductances, the specific resistance is 1/G − (1/G₁ + 1/G₂)/2, a formula that takes the arriving electrons' directions to be randomised. 1 fΩ m² is 10⁻¹⁵ Ω m².", "structure_found_by": "The clean boundary is flat, ordered and at 0 K. 2,041 trials on interatomic potentials, ranked by the learned potential PET-MAD, proposed its forms. r²SCAN relaxed the best in a periodic bicrystal, whose boundaries are about 13 Å apart, and this is the lowest that ended soundly, or the simplest that ties with it. It was then set between two perfect crystals at r²SCAN's lattice, which were held at the offset of that bicrystal's grains, and r²SCAN relaxed the 26 Å between them again, in a slab with about 7 Å or more of each.", "tests": "On 15 ordered grain boundaries in 11 conductors, 25 Å of each crystal in the slab changed the resistance by at most 0.5%. Relaxing a region about 10 Å thicker around each of those boundaries changed its resistance by at most 2%. As a second code, SIESTA with TBtrans repeated 200 of our smaller ordered boundaries in PBEsol, on the same structures and by the same formula. Of those, 95 had a guest, and 183 were drawn at random. It gave no result on 2 more. Our DFT code's whole resistance differed from SIESTA's by a median 1.3%, and by at most 20%.", "lab_check": "This method missed its lab check. As a share of what measured polycrystals show for each boundary crossed, which is itself uncertain by up to twofold, the median resistance of clean coincidence boundaries was about 90% in Al, 20% in Cu and 20% in Ni. Against less certain measurements it was about 50% in Au and 80% in Mo. Aluminium's coherent twin resisted 9 times as much as in its one measurement, in each of two programs. Earlier studies by this method missed too, as real boundaries in bulk metals resisted more than the calculated ones.", "doubts": ["Some of these results are doubtful; see the notes after them."], "results": {"r²SCAN": {"specific_resistance_fOhm_m2": 0.508, "conductance_per_fOhm_m2": 0.9864, "perfect_crystal's_ballistic_conductance_per_fOhm_m2": {"lower grain": 1.92, "upper grain": 2.03}, "percent_of_channels_reflected": {"lower grain": 48.7, "upper grain": 51.4}, "percent_that_must_reflect_for_want_of_a_channel_at_the_same_wavevector_of_this_cell": {"lower grain": 3.0, "upper grain": 8.0}, "program's_estimate_of_the_k_sum's_error_in_the_conductance_percent": 0.7}, "PBEsol": {"specific_resistance_fOhm_m2": 0.499, "conductance_per_fOhm_m2": 0.9996, "perfect_crystal's_ballistic_conductance_per_fOhm_m2": {"lower grain": 1.94, "upper grain": 2.05}, "percent_of_channels_reflected": {"lower grain": 48.6, "upper grain": 51.2}, "percent_that_must_reflect_for_want_of_a_channel_at_the_same_wavevector_of_this_cell": {"lower grain": 3.0, "upper grain": 8.0}, "program's_estimate_of_the_k_sum's_error_in_the_conductance_percent": 0.7}, "LAK": {"specific_resistance_fOhm_m2": 0.527, "conductance_per_fOhm_m2": 0.9599, "perfect_crystal's_ballistic_conductance_per_fOhm_m2": {"lower grain": 1.89, "upper grain": 2.0}, "percent_of_channels_reflected": {"lower grain": 49.2, "upper grain": 52.0}, "percent_that_must_reflect_for_want_of_a_channel_at_the_same_wavevector_of_this_cell": {"lower grain": 3.0, "upper grain": 8.0}, "program's_estimate_of_the_k_sum's_error_in_the_conductance_percent": 0.7}, "PBEsol+SOC": {"specific_resistance_fOhm_m2": 0.531, "conductance_per_fOhm_m2": 0.9447, "perfect_crystal's_ballistic_conductance_per_fOhm_m2": {"lower grain": 1.85, "upper grain": 1.94}, "percent_of_channels_reflected": {"lower grain": 48.8, "upper grain": 51.4}, "percent_that_must_reflect_for_want_of_a_channel_at_the_same_wavevector_of_this_cell": {"lower grain": 3.0, "upper grain": 8.0}, "program's_estimate_of_the_k_sum's_error_in_the_conductance_percent": 0.7}}, "range_across_methods_as_percent_of_their_mean": 6.1, "resistivity_that_one_such_boundary_across_a_line_every_10_nm_would_add_uOhm_cm": {"r²SCAN": 5.08, "PBEsol": 4.99, "LAK": 5.27, "PBEsol+SOC": 5.31}, "copper_calculated_likewise": {"boundary": "Σ3 (55-7)/(-1-13)[1-10] asymmetric tilt boundary", "specific_resistance_fOhm_m2": {"r²SCAN": 0.117, "PBEsol": 0.118, "LAK": 0.119}, "this_boundary's_over_that": {"r²SCAN": 4.3, "PBEsol": 4.2, "LAK": 4.4}}, "the_boundary": {"about": "In r²SCAN, for the clean boundary in the periodic bicrystal. A bond joins atoms within 3.28 Å. An atom is disturbed if its neighbours lie, as a root mean square, over a tenth of the shortest bond from their places in either grain.", "lattice_constants_A": [3.845, 3.845, 3.845], "energy_J_m2": 1.4, "excess_volume_A3_per_A2": 0.23, "repeat's_area_A2": 36.8, "the_boundary's_plane_is": "no mirror or glide plane", "disturbed_atoms_per_nm2": 32.6, "net_bonds_missing_per_nm2": 19.0, "shortest_distances_A": {"bicrystal": {"Ir–Ir": 2.43}, "bulk": {"Ir–Ir": 2.72}}}, "its_electrons": {"method": "r²SCAN", "percent_reflected_at_0.15_eV_below_the_Fermi_level_at_it_and_0.15_eV_above": [50, 50, 50], "least_and_most_Bader_charge_e": {"between_the_crystals": {"Ir": [-0.03, 0.04]}, "in_the_lower_crystal": {"Ir": 0.0}}}, "structure": {"repeat_in_the_plane_A": [[2.7188, 0.0, 0.0], [1.3594, 13.5259, 0.0]], "lower_crystal": {"fills_the_heights_below_A": -0.394, "vectors_A": [[-2.7188, 0.0, 0.0], [1.3594, -13.5259, 0.0], [-1.3594, 2.3226, 0.3864]], "atoms_A": [["Ir", 2.719, 13.526, 5.982]]}, "atoms_between_A": [["Ir", 2.719, 3.417, -0.198], ["Ir", 1.359, 5.737, 0.182], ["Ir", 2.719, 8.063, 0.57], ["Ir", 1.359, 10.388, 0.959], ["Ir", 2.719, 12.711, 1.346], ["Ir", 2.719, 1.507, 1.736], ["Ir", 1.359, 3.827, 2.121], ["Ir", 2.719, 6.15, 2.493], ["Ir", 1.359, 8.474, 2.884], ["Ir", 2.719, 10.803, 3.279], ["Ir", 1.359, 13.128, 3.672], ["Ir", 1.359, 1.918, 4.062], ["Ir", 2.719, 4.236, 4.439], ["Ir", 1.359, 6.557, 4.805], ["Ir", 2.719, 8.885, 5.197], ["Ir", 1.359, 11.212, 5.588], ["Ir", 1.359, 0.019, 6.0], ["Ir", 2.719, 2.331, 6.393], ["Ir", 1.359, 4.645, 6.753], ["Ir", 2.719, 6.962, 7.111], ["Ir", 1.359, 9.307, 7.51], ["Ir", 2.719, 11.642, 7.885], ["Ir", 2.719, 0.409, 8.341], ["Ir", 1.359, 2.722, 8.716], ["Ir", 2.719, 5.033, 9.075], ["Ir", 1.359, 7.377, 9.383], ["Ir", 2.719, 9.744, 9.784], ["Ir", 1.359, 12.035, 10.26], ["Ir", 1.359, 0.8, 10.705], ["Ir", 2.719, 3.116, 11.047], ["Ir", 1.359, 5.432, 11.397], ["Ir", 2.719, 7.862, 11.588], ["Ir", 1.359, 10.059, 12.164], ["Ir", 2.719, 12.321, 12.558], ["Ir", 1.359, 2.061, 13.128], ["Ir", 2.719, 6.363, 13.506], ["Ir", 2.719, 9.011, 14.273], ["Ir", 1.359, 4.371, 14.318], ["Ir", 2.719, 0.045, 14.376], ["Ir", 2.719, 11.473, 15.353], ["Ir", 2.719, 2.404, 15.477], ["Ir", 1.359, 7.016, 15.602], ["Ir", 1.359, 9.464, 16.589], ["Ir", 2.719, 4.899, 16.652], ["Ir", 1.359, 0.389, 16.69], ["Ir", 1.359, 11.87, 17.759], ["Ir", 1.359, 2.86, 17.809], ["Ir", 2.719, 7.402, 17.866], ["Ir", 1.359, 5.326, 18.944], ["Ir", 2.719, 9.838, 18.939], ["Ir", 2.719, 0.822, 18.975], ["Ir", 1.359, 7.794, 20.151], ["Ir", 2.719, 12.286, 20.084], ["Ir", 2.719, 3.279, 20.124], ["Ir", 2.719, 5.738, 21.278], ["Ir", 1.359, 10.249, 21.27], ["Ir", 1.359, 1.231, 21.284], ["Ir", 1.359, 3.691, 22.435], ["Ir", 2.719, 8.201, 22.45], ["Ir", 1.359, 12.705, 22.419], ["Ir", 2.719, 1.64, 23.599], ["Ir", 1.359, 6.151, 23.6], ["Ir", 2.719, 10.661, 23.593], ["Ir", 2.719, 13.12, 24.749], ["Ir", 2.719, 4.104, 24.754], ["Ir", 1.359, 8.615, 24.758]], "upper_crystal": {"fills_the_heights_above_A": 25.337, "vectors_A": [[2.7188, 0.0, 0.0], [1.3594, 4.5086, 0.0], [-1.3594, -2.0494, 1.1593]], "atoms_A": [["Ir", 2.719, 9.841, 18.961]]}}, "notes_on_the_results": {"doubts": ["In PBEsol+SOC: the program didn't reach its target for the k-points."]}, "run_times": ["r²SCAN relaxation between two leads, in our DFT code (102 atoms): 22 s on one H200.", "r²SCAN transmission in our DFT code (144 atoms): 5,451 s on one H200.", "PBEsol transmission in our DFT code (144 atoms): 621 s on one H200.", "LAK transmission in our DFT code (144 atoms): 4,867 s on one H200.", "PBEsol+SOC transmission in our DFT code (144 atoms): 2,955 s on one H200."]}